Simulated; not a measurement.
{"material": "amorphous SiO₂/largely crystalline HfO₂ with an oxide layer of 50% Be and 50% Nb, at 10.9×10¹⁴ cations/cm²", "family": "thinner and thicker dipole layers between amorphous silica and largely crystalline hafnia", "design": {"dopant": "Nb", "codopant": "Be", "share": 50, "cations": 12}, "added_cations_1e14_per_cm2": {"Be": 5.44, "Nb": 5.44}, "method": "Learned potentials made this structure. NEP89 quenched the two films, and PET-MAD relaxed them, and then, with every mass set to 25 u, melted the middle of the stack at 5000 K, held it at 3200 K for 4.5 ps, cooled it to 1400 K in 9 ps and then to 100 K, and relaxed it. r²SCAN at 500 eV (PAW, Γ point, dipole correction) then relaxed it for up to 12 steps, towards 0.12 eV/Å. Atoms tagged 0 stayed where the potentials put them, and those tagged 2 moved as one body. The undoped stacks' and crystalline oxides' values were calculated beforehand in the DFT code, with the same PAW files. A threshold shift is the vacuum step of a blank, which is the same stack with a layer of HfO₂, less this stack's. The blank's layer has as many cations as this one. What HSE06 adds to the blank is taken from a blank with eight. No cell was tested for whether bonds still join the silica to the hafnia.", "check_against_measurements": "At this dose the method failed its check. With La, Al and Y, mean shifts from the blank were 0.37 V off, where predicting no shift gives 0.29, though the three came out in the measured order. From the stack with no layer, which wasn't the check's zero, they were 0.20 V off. The measured values were interpolated or scaled from other doses, and the other elements and quantities are unchecked at this one. No measured shift was compared for Be. No measured shift was compared for Nb.", "limits": "There is no silicon channel, gate metal or fixed charge, and the layer was put at the interface by hand. The potentials have no explicit long-range electrostatics. PET-MAD's energies favour large dipoles more than r²SCAN's do, so it probably exaggerates differences between layers. The slab's free faces can set its gap. The melt's height is fixed by an assumed volume for each oxide, which the added thickness mostly repeats.", "note": "This is one small glass. Its step scatters from glass to glass by 0.6 to 1.2 V, depending on the layer, so only the mean of many is a prediction. A state's shares are as the DFT code divides it among the atoms, and another division would give other shares.", "zero_of_the_shifts": "The blank only adds HfO₂ to HfO₂, which should shift nothing, yet its vacuum step lies 0.41 ± 0.05 V from that of the stack with no layer, for an unknown cause. So the zero of these shifts is unsure by about that much, and those from the blank were mostly more negative than the measured ones. This layer's mean shift is negative from the blank and positive from the stack with no layer, so the calculation doesn't show which way it moves a threshold.", "threshold_shift_of_all_cells_V": {"mean": -0.128, "standard_error": 0.07, "cells": 126, "mean_from_the_stack_with_no_layer": 0.292}, "r2SCAN": {"vacuum_step_hafnia_less_silica_eV": -2.498, "slab_gap_eV": 2.936, "highest_filled_state_shares": {"O": 0.94, "Si": 0.05, "Hf": 0.0, "Nb": 0.0, "Be": 0.02}, "lowest_empty_state_shares": {"O": 0.31, "Si": 0.01, "Hf": 0.03, "Nb": 0.65, "Be": 0.0}, "threshold_shift_V": 0.515, "largest_force_left_eV_per_angstrom": 0.107, "dopants": {"Be": {"effective_coordination_number": 3.22, "oxygen_bond_angstrom": 1.573, "share_of_its_oxygens_on_Si": 0.26, "share_of_its_oxygens_on_Hf": 0.53}, "Nb": {"effective_coordination_number": 4.51, "oxygen_bond_angstrom": 1.905, "share_of_its_oxygens_on_Si": 0.27, "share_of_its_oxygens_on_Hf": 0.5}}, "Si_O_Si_bridges": 43, "oxygens_on_one_Si": 10, "O_O_bonds": 0}, "structure_from_the_learned_potentials": {"cell_angstrom": [10.5, 10.5, 30.0], "elements": "O O O O Si O Si O O O O O Si O O Si Si Si O Si Si O O O Si O Si O O Si O O O Si O O O O O Si Si O O Si O O O O O Si Si O O O O O O Si Si O Si O O O Si Si O O Si O O Si O O Hf Hf O O O O O O O O O Hf Hf O Hf O Hf Hf Hf Hf O O Hf O Hf O O O O O O O O Hf Hf O Hf Hf Hf O O O Hf O O O O O O Hf O Hf O O O O O O Hf Hf O O O Hf O O O O Hf Hf Nb O Nb O O O Be O O O Nb O Be O Nb Be O O O O O O O O Be Be Nb O Nb O Be O O", "tags": "101100001101111010111001000011101101111100010001011101000000111001010010112112121122211212111222212212111212222211222221211211111212212111122212111111111111111111111111111111111", "positions_angstrom": [[4.296, 9.537, 11.365], [8.443, 6.073, 7.906], [5.09, 7.926, 13.206], [1.228, 9.759, 12.916], [9.724, 2.888, 8.388], [2.887, 0.908, 8.092], [4.263, 3.494, 7.06], [10.034, 6.24, 5.896], [0.758, 9.152, 10.256], [9.75, 3.192, 18.39], [4.219, 4.968, 6.393], [10.006, 6.589, 10.26], [3.454, 1.845, 9.313], [5.831, 5.262, 9.022], [9.891, 8.095, 12.35], [7.697, 0.242, 5.917], [4.329, 3.501, 13.423], [8.454, 5.959, 6.273], [6.217, 0.79, 11.91], [2.965, 5.534, 11.818], [6.515, 7.374, 13.684], [3.634, 6.554, 8.255], [2.22, 6.694, 6.09], [9.568, 0.119, 11.564], [1.938, 1.7, 7.006], [7.77, 4.581, 5.683], [6.352, 8.117, 6.177], [4.83, 7.526, 6.033], [6.317, 3.222, 10.679], [5.466, 10.479, 10.737], [8.291, 2.352, 12.183], [3.028, 2.708, 6.304], [8.903, 8.82, 9.076], [9.123, 5.644, 9.296], [8.655, 2.882, 7.2], [9.366, 2.002, 9.73], [5.002, 7.246, 10.53], [4.097, 5.017, 12.901], [2.401, 2.245, 10.476], [9.533, 1.719, 11.345], [7.491, 9.409, 8.56], [9.236, 10.458, 5.474], [0.541, 7.594, 7.991], [1.86, 2.911, 11.846], [6.641, 9.567, 5.445], [3.904, 3.24, 8.652], [10.012, 4.357, 9.022], [6.611, 9.756, 9.866], [6.643, 8.289, 7.76], [4.556, 6.062, 9.487], [6.682, 2.346, 11.941], [0.378, 2.335, 12.036], [7.672, 0.173, 7.551], [4.905, 7.073, 19.09], [0.144, 10.117, 7.758], [0.609, 8.67, 5.59], [5.844, 3.1, 6.889], [0.024, 8.908, 8.839], [0.727, 7.261, 6.391], [7.322, 1.73, 5.365], [0.175, 9.44, 11.773], [2.88, 7.151, 12.033], [3.505, 5.182, 10.364], [1.306, 0.767, 5.834], [0.179, 10.134, 6.128], [4.29, 7.983, 11.785], [0.671, 2.4, 7.806], [5.825, 2.959, 13.216], [3.73, 6.478, 6.657], [7.495, 7.1, 5.631], [4.717, 1.04, 9.821], [7.357, 3.101, 6.272], [7.277, 2.344, 17.9], [1.747, 8.725, 15.437], [7.377, 7.149, 24.207], [0.836, 3.831, 20.513], [10.499, 7.494, 18.809], [8.525, 1.9, 24.635], [4.237, 3.696, 15.068], [8.851, 3.651, 22.822], [10.194, 1.989, 20.888], [10.119, 8.704, 20.929], [3.274, 5.396, 24.632], [0.877, 3.647, 22.629], [0.838, 8.899, 24.587], [1.433, 0.379, 20.542], [0.593, 4.298, 17.132], [8.526, 8.898, 24.635], [5.999, 3.57, 20.505], [6.125, 3.652, 22.622], [3.768, 8.966, 19.26], [3.544, 5.383, 19.302], [1.061, 7.143, 20.504], [7.377, 3.65, 24.208], [3.28, 8.903, 24.631], [6.084, 8.901, 24.576], [4.716, 8.902, 23.102], [1.565, 4.672, 18.794], [9.968, 8.9, 23.113], [3.28, 1.9, 24.631], [7.756, 7.829, 19.44], [3.596, 3.65, 22.814], [6.185, 5.419, 17.144], [0.893, 6.297, 16.531], [7.29, 7.288, 12.255], [3.601, 7.15, 22.822], [3.478, 5.322, 17.128], [4.716, 1.902, 23.101], [7.38, 0.148, 24.208], [0.836, 1.901, 24.59], [9.968, 1.901, 23.114], [2.13, 3.648, 24.212], [6.313, 0.227, 20.581], [7.117, 5.009, 19.621], [8.849, 7.153, 22.817], [6.08, 5.401, 24.579], [2.13, 7.15, 24.212], [6.127, 7.148, 22.62], [0.879, 7.153, 22.628], [4.98, 5.358, 21.012], [3.6, 0.152, 22.815], [9.141, 8.134, 17.0], [9.894, 9.907, 14.904], [2.134, 0.149, 24.213], [9.406, 5.508, 17.523], [6.324, 6.874, 20.407], [4.648, 1.771, 16.75], [2.323, 5.475, 20.898], [4.916, 1.765, 20.996], [0.832, 5.404, 24.58], [1.912, 2.455, 17.64], [8.522, 5.402, 24.631], [4.714, 5.399, 23.104], [2.584, 7.312, 16.677], [6.084, 1.903, 24.575], [2.248, 8.917, 20.645], [10.217, 5.46, 20.99], [7.869, 4.348, 17.584], [5.234, 8.926, 20.89], [8.853, 0.15, 22.822], [0.878, 0.149, 22.632], [6.128, 0.149, 22.622], [8.999, 1.501, 19.224], [9.964, 5.403, 23.107], [8.446, 9.438, 15.826], [8.442, 10.414, 17.703], [2.75, 2.389, 16.076], [6.483, 5.866, 14.393], [4.358, 3.454, 19.292], [2.399, 0.715, 15.454], [10.113, 6.878, 17.348], [7.994, 5.313, 10.457], [7.388, 8.288, 14.705], [3.23, 0.438, 19.514], [6.195, 0.962, 17.194], [3.337, 9.196, 17.276], [2.577, 9.845, 16.088], [1.469, 3.621, 15.434], [8.953, 6.532, 11.934], [0.885, 9.476, 14.362], [2.511, 7.234, 18.788], [8.181, 10.254, 20.203], [5.678, 10.328, 18.646], [8.026, 4.076, 15.666], [3.065, 2.579, 12.957], [2.221, 2.303, 20.63], [0.087, 0.106, 19.08], [1.681, 4.55, 11.971], [3.613, 2.001, 19.939], [7.901, 4.967, 14.464], [9.215, 8.917, 19.079], [6.89, 0.208, 15.664], [4.937, 5.423, 15.844], [7.391, 2.082, 20.42], [6.65, 4.534, 10.056], [8.954, 5.39, 13.369], [4.242, 7.068, 15.494]]}, "structure_after_r2SCAN": {"cell_angstrom": [10.5, 10.5, 30.0], "elements": "O O O O Si O Si O O O O O Si O O Si Si Si O Si Si O O O Si O Si O O Si O O O Si O O O O O Si Si O O Si O O O O O Si Si O O O O O O Si Si O Si O O O Si Si O O Si O O Si O O Hf Hf O O O O O O O O O Hf Hf O Hf O Hf Hf Hf Hf O O Hf O Hf O O O O O O O O Hf Hf O Hf Hf Hf O O O Hf O O O O O O Hf O Hf O O O O O O Hf Hf O O O Hf O O O O Hf Hf Nb O Nb O O O Be O O O Nb O Be O Nb Be O O O O O O O O Be Be Nb O Nb O Be O O", "tags": "101100001101111010111001000011101101111100010001011101000000111001010010112112121122211212111222212212111212222211222221211211111212212111122212111111111111111111111111111111111", "positions_angstrom": [[4.276, 9.566, 11.33], [8.443, 6.073, 7.906], [5.055, 7.969, 13.173], [1.188, 9.831, 12.901], [9.724, 2.888, 8.388], [2.887, 0.908, 8.092], [4.263, 3.494, 7.06], [10.034, 6.24, 5.896], [0.754, 9.174, 10.256], [9.646, 3.314, 18.329], [4.219, 4.968, 6.393], [10.008, 6.6, 10.26], [3.46, 1.846, 9.307], [5.839, 5.276, 9.023], [9.873, 8.128, 12.347], [7.697, 0.242, 5.917], [4.305, 3.548, 13.429], [8.454, 5.959, 6.273], [6.183, 0.818, 11.913], [2.951, 5.557, 11.791], [6.491, 7.436, 13.633], [3.634, 6.554, 8.255], [2.22, 6.694, 6.09], [9.53, 0.137, 11.549], [1.938, 1.7, 7.006], [7.77, 4.581, 5.683], [6.352, 8.117, 6.177], [4.83, 7.526, 6.033], [6.281, 3.277, 10.73], [5.467, 10.498, 10.721], [8.268, 2.36, 12.195], [3.028, 2.708, 6.304], [8.902, 8.818, 9.08], [9.129, 5.647, 9.294], [8.655, 2.882, 7.2], [9.34, 2.018, 9.732], [4.984, 7.263, 10.517], [4.082, 5.059, 12.89], [2.425, 2.238, 10.494], [9.507, 1.738, 11.34], [7.491, 9.409, 8.56], [9.236, 10.458, 5.474], [0.541, 7.594, 7.991], [1.847, 2.925, 11.834], [6.641, 9.567, 5.445], [3.904, 3.24, 8.652], [10.012, 4.357, 9.022], [6.625, 9.765, 9.879], [6.643, 8.289, 7.76], [4.559, 6.07, 9.478], [6.656, 2.37, 11.964], [0.362, 2.352, 12.018], [7.672, 0.173, 7.551], [4.805, 7.244, 19.038], [0.144, 10.117, 7.758], [0.609, 8.67, 5.59], [5.844, 3.1, 6.889], [0.024, 8.908, 8.839], [0.727, 7.261, 6.391], [7.322, 1.73, 5.365], [0.147, 9.471, 11.758], [2.853, 7.174, 12.005], [3.517, 5.184, 10.358], [1.306, 0.767, 5.834], [0.179, 10.134, 6.128], [4.259, 8.015, 11.749], [0.671, 2.4, 7.806], [5.795, 2.979, 13.248], [3.73, 6.478, 6.657], [7.495, 7.1, 5.631], [4.745, 1.062, 9.791], [7.357, 3.101, 6.272], [7.128, 2.49, 17.867], [1.614, 8.847, 15.426], [7.258, 7.325, 24.179], [0.711, 3.99, 20.481], [10.41, 7.692, 18.77], [8.406, 2.076, 24.607], [4.171, 3.795, 15.067], [8.732, 3.827, 22.794], [10.062, 2.154, 20.86], [10.008, 8.888, 20.9], [3.156, 5.572, 24.604], [0.759, 3.823, 22.601], [0.72, 9.075, 24.559], [1.306, 0.534, 20.512], [0.488, 4.445, 17.096], [8.408, 9.074, 24.607], [5.866, 3.736, 20.472], [6.007, 3.828, 22.594], [3.645, 9.135, 19.233], [3.417, 5.546, 19.262], [0.945, 7.31, 20.471], [7.259, 3.826, 24.18], [3.162, 9.079, 24.603], [5.966, 9.077, 24.548], [4.598, 9.078, 23.074], [1.436, 4.844, 18.777], [9.85, 9.076, 23.085], [3.161, 2.076, 24.603], [7.655, 7.989, 19.45], [3.478, 3.826, 22.786], [6.084, 5.544, 17.102], [0.782, 6.437, 16.521], [7.27, 7.335, 12.213], [3.482, 7.326, 22.794], [3.376, 5.461, 17.096], [4.598, 2.078, 23.073], [7.262, 0.324, 24.18], [0.717, 2.077, 24.562], [9.849, 2.077, 23.086], [2.011, 3.824, 24.184], [6.191, 0.394, 20.556], [6.985, 5.173, 19.598], [8.731, 7.329, 22.788], [5.961, 5.576, 24.551], [2.011, 7.326, 24.184], [6.008, 7.324, 22.592], [0.76, 7.328, 22.6], [4.853, 5.528, 20.98], [3.481, 0.328, 22.787], [9.008, 8.273, 16.983], [9.796, 10.051, 14.87], [2.016, 0.325, 24.185], [9.308, 5.666, 17.582], [6.194, 7.036, 20.367], [4.51, 1.836, 16.68], [2.208, 5.641, 20.874], [4.783, 1.93, 20.967], [0.714, 5.58, 24.552], [1.835, 2.663, 17.597], [8.404, 5.578, 24.603], [4.595, 5.575, 23.076], [2.478, 7.454, 16.64], [5.965, 2.078, 24.547], [2.131, 9.085, 20.624], [10.101, 5.629, 20.965], [7.776, 4.495, 17.567], [5.109, 9.095, 20.868], [8.734, 0.326, 22.794], [0.76, 0.325, 22.604], [6.009, 0.325, 22.594], [8.866, 1.656, 19.194], [9.845, 5.579, 23.079], [8.342, 9.568, 15.777], [8.325, 10.555, 17.672], [2.613, 2.521, 16.005], [6.426, 5.948, 14.379], [4.222, 3.612, 19.269], [2.167, 0.837, 15.461], [10.007, 7.022, 17.34], [7.994, 5.321, 10.457], [7.338, 8.373, 14.66], [3.097, 0.604, 19.482], [6.072, 1.087, 17.151], [3.223, 9.345, 17.246], [2.425, 9.979, 16.083], [1.364, 3.781, 15.377], [8.94, 6.563, 11.918], [0.791, 9.625, 14.343], [2.404, 7.39, 18.769], [8.058, 10.435, 20.174], [5.564, 10.483, 18.628], [8.004, 4.208, 15.673], [3.032, 2.623, 12.989], [2.096, 2.468, 20.609], [-0.032, 0.269, 19.046], [1.673, 4.565, 11.946], [3.484, 2.167, 19.913], [7.847, 5.065, 14.451], [9.088, 9.088, 19.032], [6.774, 0.3, 15.635], [4.839, 5.557, 15.8], [7.261, 2.258, 20.391], [6.646, 4.561, 10.068], [8.908, 5.439, 13.367], [4.136, 7.2, 15.458]]}, "run_times": ["melt and quench of 2 cells with the learned potential PET-MAD, 64 runs (177 atoms): 2,100 to 5,420 s each on 4 vCPUs (AMD EPYC, Intel Xeon).", "r²SCAN relaxation, 127 runs (177 atoms): 115 to 738 s each on 16 vCPUs (AMD EPYC, Intel Xeon).", "HSE06 single point, 4 runs (177 atoms): 435 to 541 s each on 16 vCPUs (AMD EPYC)."]}